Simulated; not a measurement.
{"formula": "InGa2AlO6", "space_group": "C2/c", "property": "spin–orbit splittings at the band edges", "method": {"name": "r²SCAN with spin–orbit coupling", "program": "dft", "known_error": "In our tests on 11 semiconductors with no atom heavier than tellurium, r²SCAN's split-off energies were typically 5% under the measured ones (in Carrier and Wei, arXiv:cond-mat/0403409), while its gaps are usually too narrow, and its spin splittings have had only one test against measurement (Sakano et al., arXiv:1205.3005)."}, "notes": ["The bands, and so the gap, were made self-consistent with spin–orbit coupling, with no atom moved.", "The crystal has an inversion, which with time reversal keeps every level twofold, so no band's spins are split.", "Coordinates of k are in the reciprocal axes of the conventional cell.", "The remaining notes are on the crystal's structure and ground state.", "The gap in r²SCAN is typically 20 to 30% too narrow, by our tests."], "structure": {"cell": {"a": 9.428, "b": 8.991, "c": 5.25, "beta": 98.16}, "sites": [["In", "4e", 0, 0.0942, 0.25], ["Ga", "8f", 0.1839, 0.4078, 0.2956], ["Al", "4e", 0, 0.7224, 0.25], ["O", "8f", 0.1054, 0.2638, 0.0769], ["O", "8f", 0.1162, 0.102, 0.6391], ["O", "8f", 0.1315, 0.4135, 0.6269]], "relaxed_in": "r²SCAN", "starting_structure": "a calculated one from the Alexandria database"}, "values": {"r²SCAN_gap_without_the_coupling_eV": 2.75, "r²SCAN_gap_with_the_coupling_eV": 2.75, "valence_top_at": "near k = (0, 0.67, 0)", "conduction_bottom_at": "Γ", "valence_spin_splitting_meV": 0, "valence_spin_splitting_coefficient_α_eV_Å": 0, "conduction_spin_splitting_meV": 0, "conduction_spin_splitting_coefficient_α_eV_Å": 0}, "ground_state": {"method": "r²SCAN", "program": "dft", "energy_above_hull_meV_per_atom": 38, "magnetic_order": "none"}, "notes_on_the_results": {"notes": ["Without the coupling, neither edge is a threefold level that lies clear of the other bands, so no split-off energy is given."]}, "run_times": {"this_property": ["r²SCAN+SOC single point with band energies (20 atoms, 48 k-points, with a search for the band edges over many further k-points): 10 s on 16 vCPUs (AMD EPYC)."]}}